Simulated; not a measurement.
{"material": "amorphous SiO₂/largely crystalline HfO₂ with an oxide layer of 50% P and 50% Zr", "family": "dipole layers between amorphous silica and largely crystalline hafnia", "design": {"dopant": "Zr", "codopant": "P", "share": 50}, "added_cations_1e14_per_cm2": {"P": 3.63, "Zr": 3.63}, "method": "Learned potentials made this structure. NEP89 quenched the two films, and PET-MAD relaxed them, and then, with every mass set to 25 u, melted the middle of the stack at 5000 K, held it at 3200 K for 4.5 ps, cooled it to 1400 K in 9 ps and then to 100 K, and relaxed it. r²SCAN at 500 eV (PAW, Γ point, dipole correction) then relaxed it for up to 12 steps, towards 0.12 eV/Å. Atoms tagged 0 stayed where the potentials put them, and those tagged 2 moved as one body. The undoped stacks' and crystalline oxides' values were calculated beforehand in the DFT code, with the same PAW files. A threshold shift is the vacuum step of a blank, which is the same stack with a layer of HfO₂, less this stack's. In trials with P alone, no chain of bonds joined the silica to the hafnia in 3 of 16 cells. The shift of such a cell is that of two separate faces with the oxide between them, and not of a bonded gate stack.", "check_against_measurements": "This method missed its check: for six elements, differences between mean shifts were 0.32 V off, where 0.25 was allowed and predicting no change gives 0.44. That supports a large change's direction, and not its size. The other quantities are unchecked. No measured shift was compared for P. No measured shift was compared for Zr.", "limits": "There is no silicon channel, gate metal or fixed charge, and the layer was put at the interface by hand. The potentials have no explicit long-range electrostatics. PET-MAD's energies favour large dipoles more than r²SCAN's do, so it probably exaggerates differences between layers. The slab's free faces can set its gap. The melt's height is fixed by an assumed volume for each oxide, which the added thickness mostly repeats.", "note": "This is one small glass. Its step scatters from glass to glass by 0.6 to 1.2 V, depending on the layer, so only the mean of many is a prediction. A state's shares are as the DFT code divides it among the atoms, and another division would give other shares.", "zero_of_the_shifts": "The blank only adds HfO₂ to HfO₂, which should shift nothing, yet its vacuum step lies 0.26 ± 0.05 V from that of the stack with no layer, for an unknown cause. So the zero of these shifts is unsure by about that much, and those from the blank were mostly more negative than the measured ones.", "threshold_shift_of_all_cells_V": {"mean": -0.347, "standard_error": 0.082, "cells": 127, "mean_from_the_stack_with_no_layer": -0.082}, "r2SCAN": {"vacuum_step_hafnia_less_silica_eV": -0.888, "slab_gap_eV": 4.455, "highest_filled_state_shares": {"Si": 0.0, "O": 0.96, "Hf": 0.04, "Zr": 0.0, "P": 0.0}, "lowest_empty_state_shares": {"Si": 0.0, "O": 0.4, "Hf": 0.6, "Zr": 0.0, "P": 0.0}, "threshold_shift_V": 0.267, "largest_force_left_eV_per_angstrom": 0.075, "dopants": {"P": {"effective_coordination_number": 3.95, "oxygen_bond_angstrom": 1.535, "share_of_its_oxygens_on_Si": 0.25, "share_of_its_oxygens_on_Hf": 0.5}, "Zr": {"effective_coordination_number": 4.9, "oxygen_bond_angstrom": 2.047, "share_of_its_oxygens_on_Si": 0.3, "share_of_its_oxygens_on_Hf": 0.5}}, "Si_O_Si_bridges": 40, "oxygens_on_one_Si": 16, "O_O_bonds": 0}, "structure_from_the_learned_potentials": {"cell_angstrom": [10.5, 10.5, 30.0], "elements": "Si O O Si Si O O O O Si O O O Si O Si O Si O O O O Si O Si Si Si Si O O Si O O O Si Si Si Si O O O O Si O O O Si O O O O O O O O Si O O O O O O O O O Si O Si O Si O Si O O O Hf O O Hf O Hf Hf Hf O O Hf Hf O Hf O O O Hf O Hf O O O O O Hf Hf O O Hf O Hf O O O O O O Hf Hf O O Hf O O O O O Hf O Hf O O O Hf O Hf O O O Hf Hf O O Hf O O O O O O Zr P O O O Zr O O P O O O O Zr Zr O P O O O O O O P", "tags": "01111010111010101101110001110011001101001000010100111111110111100010000121221121212121122221121111212221221111211112212212112222221221121211212111111111111111111111111111", "positions_angstrom": [[6.169, 8.598, 8.575], [0.207, 0.482, 12.178], [9.725, 0.375, 16.928], [9.174, 0.411, 11.658], [9.268, 10.307, 20.208], [3.147, 6.063, 6.816], [8.49, 9.69, 12.516], [7.966, 6.501, 6.072], [5.424, 8.134, 9.918], [7.307, 8.982, 13.379], [6.835, 9.845, 14.691], [3.481, 0.656, 8.236], [0.201, 0.43, 19.689], [1.668, 5.991, 7.506], [0.68, 8.691, 13.432], [1.436, 3.488, 6.207], [2.257, 6.806, 14.389], [1.301, 10.168, 13.057], [7.749, 8.847, 8.766], [9.577, 3.9, 12.292], [5.135, 0.926, 10.279], [1.848, 7.28, 11.574], [9.06, 3.06, 6.552], [9.16, 4.525, 7.197], [2.323, 1.757, 8.423], [9.618, 1.95, 17.29], [5.702, 4.696, 11.98], [0.919, 7.0, 10.248], [2.502, 4.258, 5.194], [5.231, 5.897, 5.416], [8.8, 7.845, 9.514], [9.279, 3.01, 9.914], [0.892, 1.212, 8.945], [1.892, 6.64, 8.986], [6.303, 7.652, 11.176], [8.474, 3.176, 11.361], [6.396, 6.218, 6.56], [1.271, 7.224, 13.118], [6.425, 4.864, 7.497], [9.197, 1.808, 7.586], [6.354, 9.066, 17.543], [5.918, 7.503, 7.415], [6.14, 3.351, 6.92], [2.119, 2.193, 6.871], [5.834, 2.175, 7.99], [2.806, 2.88, 9.519], [3.899, 4.96, 5.843], [5.714, 6.292, 11.692], [10.445, 3.09, 5.612], [4.702, 3.563, 6.171], [0.289, 5.946, 13.117], [3.22, 2.023, 12.021], [9.171, 2.5, 18.791], [8.253, 1.708, 12.022], [0.038, 5.666, 10.548], [3.024, 3.316, 11.086], [4.405, 4.156, 11.171], [7.058, 3.973, 11.369], [7.493, 2.953, 6.037], [1.742, 4.111, 11.703], [7.873, 7.394, 10.793], [10.313, 8.216, 10.061], [1.562, 0.476, 14.427], [9.209, 6.753, 8.404], [0.376, 6.528, 6.585], [5.028, 0.92, 8.654], [9.241, 0.467, 10.017], [9.854, 1.72, 9.068], [5.696, 10.062, 8.154], [9.309, 6.097, 6.955], [1.32, 4.409, 7.566], [0.31, 4.846, 11.921], [7.445, 10.143, 22.989], [9.344, 3.61, 21.134], [2.191, 2.407, 24.754], [5.695, 3.778, 23.279], [8.792, 8.374, 17.228], [3.61, 2.42, 16.358], [3.947, 6.362, 24.382], [4.142, 3.831, 18.853], [2.195, 3.777, 23.281], [5.631, 5.246, 18.628], [9.194, 9.029, 23.282], [6.355, 1.775, 19.225], [5.698, 5.217, 24.805], [7.203, 6.807, 20.938], [0.449, 2.267, 20.666], [7.443, 7.617, 22.797], [0.447, 6.364, 24.382], [0.442, 7.616, 22.797], [9.195, 7.658, 24.755], [3.752, 1.224, 18.986], [3.996, 7.626, 20.531], [5.697, 10.467, 24.804], [4.608, 8.019, 16.984], [3.968, 6.507, 18.505], [2.224, 1.143, 20.909], [9.443, 8.953, 21.091], [2.192, 7.657, 24.757], [0.831, 3.705, 19.225], [2.194, 9.028, 23.283], [7.447, 6.363, 24.381], [3.94, 7.616, 22.798], [6.44, 3.742, 17.282], [0.445, 1.114, 24.379], [0.445, 10.141, 22.991], [0.499, 7.43, 20.567], [5.629, 3.292, 21.241], [2.278, 6.335, 20.491], [3.84, 8.949, 19.012], [0.441, 2.365, 22.795], [8.145, 9.915, 19.069], [9.253, 6.301, 20.79], [2.305, 10.204, 19.447], [7.45, 2.635, 20.565], [9.195, 10.467, 24.805], [3.938, 2.365, 22.796], [5.088, 2.072, 17.684], [0.447, 4.893, 22.992], [2.196, 10.466, 24.806], [0.742, 8.66, 18.931], [5.692, 2.408, 24.75], [2.258, 3.622, 21.17], [3.805, 2.505, 20.646], [2.198, 5.215, 24.806], [3.945, 1.114, 24.38], [9.192, 2.408, 24.751], [3.945, 4.892, 22.991], [5.693, 7.658, 24.753], [9.195, 3.779, 23.279], [7.44, 7.485, 19.089], [7.446, 1.115, 24.378], [3.944, 10.141, 22.992], [7.616, 4.722, 15.263], [4.777, 7.428, 15.107], [5.694, 9.029, 23.28], [6.236, 6.189, 14.785], [7.44, 2.368, 22.794], [5.791, 8.451, 21.182], [9.485, 4.758, 19.329], [9.196, 5.217, 24.805], [5.392, 6.029, 20.55], [7.446, 4.894, 22.989], [0.381, 6.156, 18.856], [5.065, 0.805, 13.876], [8.71, 4.866, 17.452], [0.256, 9.096, 17.075], [5.6, 0.193, 15.183], [0.321, 7.335, 15.906], [2.206, 8.83, 21.107], [8.79, 1.081, 21.043], [2.189, 5.209, 18.783], [0.523, 2.596, 16.781], [2.07, 5.576, 16.641], [1.783, 6.87, 15.888], [6.071, 8.912, 12.251], [7.383, 4.706, 19.763], [4.501, 9.92, 15.9], [5.579, 4.716, 13.58], [1.981, 1.456, 16.102], [4.323, 0.436, 12.022], [5.984, 6.33, 16.955], [7.671, 8.714, 18.182], [8.466, 2.629, 16.299], [2.494, 8.052, 16.595], [7.502, 7.473, 13.881], [6.149, 1.224, 16.151], [1.829, 10.492, 17.429], [2.691, 9.882, 12.262], [7.826, 4.008, 16.557]]}, "structure_after_r2SCAN": {"cell_angstrom": [10.5, 10.5, 30.0], "elements": "Si O O Si Si O O O O Si O O O Si O Si O Si O O O O Si O Si Si Si Si O O Si O O O Si Si Si Si O O O O Si O O O Si O O O O O O O O Si O O O O O O O O O Si O Si O Si O Si O O O Hf O O Hf O Hf Hf Hf O O Hf Hf O Hf O O O Hf O Hf O O O O O Hf Hf O O Hf O Hf O O O O O O Hf Hf O O Hf O O O O O Hf O Hf O O O Hf O Hf O O O Hf Hf O O Hf O O O O O O Zr P O O O Zr O O P O O O O Zr Zr O P O O O O O O P", "tags": "01111010111010101101110001110011001101001000010100111111110111100010000121221121212121122221121111212221221111211112212212112222221221121211212111111111111111111111111111", "positions_angstrom": [[6.169, 8.598, 8.575], [0.432, 0.357, 12.129], [10.529, 0.512, 16.633], [9.396, 0.349, 11.596], [10.132, 10.447, 19.795], [3.147, 6.063, 6.816], [8.728, 9.524, 12.222], [7.966, 6.501, 6.072], [5.438, 8.066, 9.908], [7.608, 8.853, 13.158], [7.331, 9.812, 14.44], [3.481, 0.656, 8.236], [1.074, 0.577, 19.307], [1.668, 5.991, 7.506], [0.966, 8.608, 13.513], [1.436, 3.488, 6.207], [2.765, 6.734, 14.19], [1.56, 10.054, 12.984], [7.749, 8.847, 8.766], [9.627, 3.929, 12.335], [5.211, 0.934, 10.262], [1.946, 7.246, 11.539], [9.06, 3.06, 6.552], [9.16, 4.525, 7.197], [2.323, 1.757, 8.423], [10.382, 2.085, 16.91], [5.792, 4.564, 12.015], [0.95, 6.987, 10.271], [2.502, 4.258, 5.194], [5.231, 5.897, 5.416], [8.815, 7.84, 9.504], [9.332, 2.994, 9.945], [0.892, 1.212, 8.945], [1.892, 6.64, 8.986], [6.339, 7.53, 11.134], [8.58, 3.117, 11.421], [6.396, 6.218, 6.56], [1.555, 7.136, 13.134], [6.425, 4.864, 7.497], [9.197, 1.808, 7.586], [7.136, 9.168, 17.221], [5.918, 7.503, 7.415], [6.14, 3.351, 6.92], [2.119, 2.193, 6.871], [5.834, 2.175, 7.99], [2.853, 2.832, 9.549], [3.899, 4.96, 5.843], [5.786, 6.17, 11.707], [10.445, 3.09, 5.612], [4.702, 3.563, 6.171], [0.558, 5.869, 13.206], [3.291, 1.893, 12.056], [9.889, 2.65, 18.387], [8.514, 1.632, 12.084], [0.109, 5.647, 10.624], [3.078, 3.202, 11.136], [4.455, 4.045, 11.266], [7.115, 3.813, 11.375], [7.493, 2.953, 6.037], [1.785, 3.98, 11.733], [7.884, 7.254, 10.705], [10.329, 8.188, 10.069], [1.98, 0.347, 14.324], [9.209, 6.753, 8.404], [0.376, 6.528, 6.585], [5.028, 0.92, 8.654], [9.305, 0.44, 9.972], [9.854, 1.72, 9.068], [5.696, 10.062, 8.154], [9.309, 6.097, 6.955], [1.32, 4.409, 7.566], [0.411, 4.811, 11.983], [8.411, 10.366, 22.597], [10.262, 3.777, 20.741], [3.158, 2.63, 24.363], [6.662, 4.002, 22.888], [9.579, 8.585, 16.763], [4.379, 2.51, 16.017], [4.913, 6.585, 23.99], [5.07, 3.942, 18.495], [3.161, 4.0, 22.89], [6.537, 5.367, 18.355], [10.16, 9.252, 22.89], [7.018, 1.929, 19.002], [6.664, 5.44, 24.414], [8.158, 7.025, 20.564], [1.311, 2.362, 20.308], [8.41, 7.84, 22.406], [1.413, 6.587, 23.99], [1.408, 7.839, 22.406], [10.161, 7.881, 24.363], [4.574, 1.343, 18.577], [4.927, 7.818, 20.198], [6.663, 10.69, 24.413], [5.33, 8.124, 16.752], [4.841, 6.626, 18.318], [3.123, 1.362, 20.541], [10.332, 9.126, 20.716], [3.158, 7.88, 24.365], [1.662, 3.737, 18.878], [3.16, 9.251, 22.892], [8.413, 6.586, 23.989], [4.906, 7.839, 22.407], [7.3, 3.852, 16.969], [1.411, 1.337, 23.988], [1.411, 10.364, 22.6], [1.407, 7.594, 20.205], [6.577, 3.559, 20.873], [3.203, 6.546, 20.328], [4.665, 9.09, 18.629], [1.407, 2.588, 22.404], [8.976, 10.042, 18.7], [10.162, 6.468, 20.402], [3.155, 10.38, 19.072], [8.342, 2.8, 20.164], [10.161, 10.69, 24.414], [4.905, 2.588, 22.404], [5.88, 2.216, 17.294], [1.413, 5.116, 22.6], [3.162, 10.689, 24.414], [1.532, 8.794, 18.545], [6.658, 2.632, 24.359], [3.376, 3.91, 20.652], [4.841, 2.592, 20.244], [3.164, 5.438, 24.415], [4.912, 1.338, 23.988], [10.158, 2.632, 24.359], [4.912, 5.115, 22.6], [6.659, 7.881, 24.362], [10.162, 4.002, 22.888], [8.356, 7.599, 18.668], [8.412, 1.338, 23.986], [4.91, 10.364, 22.6], [8.299, 4.827, 14.885], [5.366, 7.526, 14.863], [6.661, 9.252, 22.889], [6.683, 6.124, 14.586], [8.407, 2.591, 22.403], [6.733, 8.685, 20.78], [10.386, 4.894, 18.915], [10.162, 5.44, 24.414], [6.354, 6.228, 20.248], [8.412, 5.117, 22.598], [1.396, 6.214, 18.631], [5.541, 0.818, 13.655], [9.577, 4.986, 17.021], [1.099, 9.207, 16.656], [6.201, 0.267, 14.934], [1.051, 7.186, 15.923], [3.125, 9.053, 20.732], [9.693, 1.241, 20.637], [3.163, 5.211, 18.799], [1.284, 2.758, 16.415], [3.038, 5.587, 16.489], [2.524, 6.808, 15.767], [6.243, 8.809, 12.192], [8.307, 4.853, 19.382], [5.15, 10.071, 15.78], [5.813, 4.576, 13.615], [2.705, 1.59, 15.759], [4.491, 0.351, 11.987], [6.719, 6.428, 16.653], [8.5, 8.856, 17.776], [9.261, 2.752, 15.868], [3.203, 8.11, 16.304], [7.91, 7.36, 13.606], [6.899, 1.336, 15.75], [2.634, 10.638, 17.078], [2.898, 9.727, 12.115], [8.644, 4.137, 16.163]]}, "run_times": ["melt and quench of 2 cells with the learned potential PET-MAD, 64 runs (170 atoms): 2,089 to 5,265 s each on 4 vCPUs (AMD EPYC, Intel Xeon).", "r²SCAN relaxation, 128 runs (170 atoms): 126 to 1,198 s each on 16 vCPUs (AMD EPYC, Intel Xeon).", "HSE06 single point, 4 runs (170 atoms): 763 to 935 s each on 16 vCPUs (Intel Xeon)."]}